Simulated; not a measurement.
{"formula": "Zn3TeSe2", "space_group": "Cc", "property": "point defect", "of": {"defect": "Te on Se's site", "site": ["Se", "4a", 0.39, 0.2541, 0.6326]}, "method": {"name": "HSE06 supercell at one k-point, with the atoms held where r²SCAN+rVV10 left them after a search in PBEsol, and corrected for its size", "program": "VASP 6.6.1, with our DFT code for the band gap and the permittivities, and pydefect 0.10.1 for the correction", "known_error": "This sort of defect wasn't checked systematically, but donors' levels deeper than 0.1 eV were 0.3 eV from measured ones on average, and anion vacancies' 0.5 eV."}, "notes": ["An electron that might trap itself beside it wasn't sought. Only the nearest neighbours are listed, so longer bonds may be left out.", "The remaining notes are on the crystal's structure and ground state.", "The gap in r²SCAN+rVV10 is typically 20 to 30% too narrow, by our tests.", "With spin–orbit coupling a gap in r²SCAN+rVV10 is usually too narrow, so it needn't be nearer the real one than the gap without."], "structure": {"cell": {"a": 7.088, "b": 12.278, "c": 7.086, "beta": 109.43}, "sites": [["Zn", "4a", 0, 0.0824, 0], ["Zn", "4a", 0.0215, 0.2409, 0.5016], ["Zn", "4a", 0.0264, 0.4066, 0.0202], ["Te", "4a", 0.3911, 0.0853, 0.1315], ["Se", "4a", 0.39, 0.2541, 0.6326], ["Se", "4a", 0.3912, 0.4172, 0.1319]], "relaxed_in": "r²SCAN+rVV10", "starting_structure": "a calculated one from the Alexandria database"}, "values": {"host_band_gap_eV": 2.27, "stable_charges": [0], "transition_levels": []}, "ground_state": {"method": "r²SCAN+rVV10", "program": "our DFT code", "energy_above_hull_meV_per_atom": 14, "magnetic_order": "none"}, "notes_on_the_results": {"notes": ["Charges from +2 to −2 were calculated, in a supercell of 48 atoms whose images lie 10.8 Å apart. There, at one mean-value k-point, away from Γ, VASP relaxed 16 defect structures with PBEsol, and then, with r²SCAN+rVV10, the best at each charge that the defect held. A relaxation stops, often at its first step in the second functional, once it is predicted to gain under 4 meV more in the first or 8 meV in the second, and that gain is counted. One that runs out of steps may have up to 50 meV left. The size correction (after Kumagai and Oba) uses a static permittivity of 9.8. Of two sites it is on the one that is lowest at a charge of 0, by 0.01 eV in PBEsol. Its other charges were started only there, and on another site its levels may differ.", "VASP then ran HSE06 on one of the defect's structures and on the perfect cell, with the atoms held. Those are the states that were stable in r²SCAN or might become so, and the hybrid hasn't tested any other charge. The valence-band top is the perfect cell's highest level, moved by r²SCAN's step from its k-point to the true top, and the gap of 2.3 eV is HSE06's by our DFT code. These values leave out spin–orbit coupling, which narrows the ground state's gap by 0.16 eV.", "The defect is neutral at every Fermi level, with no level found in the gap. No positive state was found to be stable in the gap. No negative state was found to be stable in the gap.", "Counting from the valence-band top, the study from r²SCAN+rVV10's energies, in the same gap, has no level in the gap.", "At a charge of 0, it has 4 Zn at 2.58 to 2.60 Å, where Se had 4 Zn at 2.46 Å."]}, "run_times": {"this_property": ["Our DFT code, r²SCAN single point (12 atoms, 36 k-points): 19 s on 4 vCPUs (Intel Xeon Platinum 8259CL).", "Our DFT code, r²SCAN single point (12 atoms, 135 k-points): 13 s on 16 vCPUs (Intel Xeon).", "Our DFT code, r²SCAN single point with band energies (12 atoms, 36 k-points, bands at 64 k-points): 9 s on 16 vCPUs (AMD EPYC).", "Our DFT code, r²SCAN single point with band energies, 2 runs (12 atoms): 10 s (36 k-points, bands at 5 k-points) and 36 s (4×4×4 k-mesh, bands at 4 k-points) on 4 vCPUs.", "Our DFT code, HSE06 single point (12 atoms, 36 k-points): 76 s on 16 vCPUs (AMD EPYC).", "Our DFT code, r²SCAN DFPT Γ-point phonons, permittivity and Born charges with their ground state (12 atoms, 60 k-points, 6×6×6 k-mesh for the density and further k-points of its own for the field's response): 10 s on one H100 GPU.", "pydefect, finite-size charge corrections, 12 runs: 2 to 3 s each on 4 vCPUs (AMD EPYC), summing to 28 s.", "Its runs, timed or not, include those on the perfect crystal, and the semilocal search for the defect's structures."]}}